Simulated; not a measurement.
{"material": "amorphous SiO₂/largely crystalline HfO₂ with an oxide layer of 75% Ge and 25% Zr", "family": "dipole layers between amorphous silica and largely crystalline hafnia", "design": {"dopant": "Zr", "codopant": "Ge", "share": 75}, "added_cations_1e14_per_cm2": {"Ge": 5.44, "Zr": 1.81}, "method": "Learned potentials made this structure. NEP89 quenched the two films, and PET-MAD relaxed them, and then, with every mass set to 25 u, melted the middle of the stack at 5000 K, held it at 3200 K for 4.5 ps, cooled it to 1400 K in 9 ps and then to 100 K, and relaxed it. r²SCAN at 500 eV (PAW, Γ point, dipole correction) then relaxed it for up to 12 steps, towards 0.12 eV/Å. Atoms tagged 0 stayed where the potentials put them, and those tagged 2 moved as one body. The undoped stacks' and crystalline oxides' values were calculated beforehand in the DFT code, with the same PAW files. A threshold shift is the vacuum step of a blank, which is the same stack with a layer of HfO₂, less this stack's.", "check_against_measurements": "This method missed its check: for six elements, differences between mean shifts were 0.32 V off, where 0.25 was allowed and predicting no change gives 0.44. That supports a large change's direction, and not its size. The other quantities are unchecked. No measured shift was compared for Ge. No measured shift was compared for Zr.", "limits": "There is no silicon channel, gate metal or fixed charge, and the layer was put at the interface by hand. The potentials have no explicit long-range electrostatics. PET-MAD's energies favour large dipoles more than r²SCAN's do, so it probably exaggerates differences between layers. The slab's free faces can set its gap. The melt's height is fixed by an assumed volume for each oxide, which the added thickness mostly repeats.", "note": "This is one small glass. Its step scatters from glass to glass by 0.6 to 1.2 V, depending on the layer, so only the mean of many is a prediction. A state's shares are as the DFT code divides it among the atoms, and another division would give other shares.", "zero_of_the_shifts": "The blank only adds HfO₂ to HfO₂, which should shift nothing, yet its vacuum step lies 0.26 ± 0.05 V from that of the stack with no layer, for an unknown cause. So the zero of these shifts is unsure by about that much, and those from the blank were mostly more negative than the measured ones. This layer's mean shift is negative from the blank and positive from the stack with no layer, so the calculation doesn't show which way it moves a threshold.", "threshold_shift_of_all_cells_V": {"mean": -0.076, "standard_error": 0.07, "cells": 124, "mean_from_the_stack_with_no_layer": 0.179}, "r2SCAN": {"vacuum_step_hafnia_less_silica_eV": -2.186, "slab_gap_eV": 3.977, "highest_filled_state_shares": {"O": 0.96, "Si": 0.03, "Hf": 0.0, "Ge": 0.0, "Zr": 0.0}, "lowest_empty_state_shares": {"O": 0.39, "Si": 0.0, "Hf": 0.43, "Ge": 0.04, "Zr": 0.14}, "threshold_shift_V": 0.506, "largest_force_left_eV_per_angstrom": 0.085, "dopants": {"Ge": {"effective_coordination_number": 4.38, "oxygen_bond_angstrom": 1.79, "share_of_its_oxygens_on_Si": 0.25, "share_of_its_oxygens_on_Hf": 0.62}, "Zr": {"effective_coordination_number": 5.08, "oxygen_bond_angstrom": 2.111, "share_of_its_oxygens_on_Si": 0.25, "share_of_its_oxygens_on_Hf": 0.75}}, "Si_O_Si_bridges": 42, "oxygens_on_one_Si": 12, "O_O_bonds": 0}, "structure_from_the_learned_potentials": {"cell_angstrom": [10.5, 10.5, 29.0], "elements": "O O Si O O Si O Si Si O O O Si O O O O O O O O O O Si O O O O O Si Si O Si Si O O O O Si O O O O Si Si O Si Si Si O O Si Si O Si O O O Si O O O Si O Si O O Si O O O Si O O Hf O O O Hf O Hf O O O O O O Hf O O Hf O O O O O Hf O Hf O Hf O Hf O Hf Hf O Hf Hf Hf O Hf O O Hf O O Hf O Hf O Hf O O O O O O O O Hf Hf O Hf O O O O Hf O Hf O O O O O Ge O O O Ge O O Zr Ge O Ge O O O Zr O O Ge O O O Ge", "tags": "101110010000011110111100011001100101111000100010100000101101001000011010121221211211122112111121122211222212222121212122112212211112111222211212111111111111111111111111", "positions_angstrom": [[8.186, 9.065, 11.426], [4.267, 9.809, 8.668], [0.634, 0.9, 12.977], [9.896, 4.138, 13.552], [0.082, 2.034, 11.936], [1.011, 0.326, 6.621], [6.202, 9.382, 6.748], [9.044, 9.046, 12.814], [4.406, 6.244, 7.09], [1.91, 1.123, 5.52], [3.037, 5.492, 7.48], [6.726, 3.792, 5.06], [10.164, 8.204, 6.508], [1.145, 6.522, 9.824], [8.008, 9.616, 13.956], [2.83, 9.182, 18.122], [8.797, 3.77, 11.119], [7.624, 4.59, 7.478], [3.022, 8.598, 10.227], [7.045, 1.824, 11.315], [2.226, 0.65, 12.783], [10.324, 10.036, 12.671], [8.337, 10.475, 7.738], [10.288, 6.881, 9.05], [7.386, 8.302, 8.787], [1.979, 4.043, 9.246], [6.153, 1.72, 14.081], [5.408, 3.419, 7.342], [9.9, 5.67, 8.044], [4.436, 8.51, 11.189], [3.423, 0.758, 11.696], [10.489, 1.35, 7.326], [3.357, 1.663, 6.046], [1.781, 5.142, 10.416], [8.288, 2.269, 6.407], [0.721, 4.546, 11.446], [3.109, 5.462, 11.285], [0.057, 9.037, 18.13], [7.609, 8.015, 10.342], [9.252, 4.658, 5.556], [2.946, 2.609, 7.327], [0.332, 9.541, 5.895], [2.657, 0.714, 10.236], [2.288, 4.052, 7.656], [7.985, 3.82, 6.088], [8.599, 2.178, 9.042], [7.788, 2.842, 10.289], [4.647, 9.438, 7.127], [2.782, 9.944, 9.241], [0.233, 6.815, 5.873], [1.908, 10.267, 7.845], [6.268, 4.406, 8.331], [8.918, 1.454, 7.645], [4.84, 5.424, 5.724], [5.408, 9.731, 16.753], [10.433, 8.205, 8.122], [1.692, 6.368, 13.345], [6.571, 3.802, 9.764], [7.622, 9.087, 7.402], [8.981, 7.024, 10.114], [4.16, 0.255, 6.274], [5.475, 5.844, 8.298], [10.109, 3.57, 12.027], [4.175, 7.852, 6.88], [10.364, 5.351, 6.512], [8.543, 8.26, 6.349], [1.026, 4.237, 6.655], [3.185, 6.228, 12.739], [5.953, 7.928, 10.777], [4.233, 2.712, 5.13], [9.287, 6.876, 15.863], [5.255, 3.833, 5.745], [5.3, 8.128, 16.477], [6.739, 0.672, 23.88], [6.817, 2.415, 19.737], [6.742, 4.171, 23.889], [1.488, 0.669, 23.88], [1.33, 7.169, 15.966], [2.783, 9.412, 23.511], [7.986, 8.75, 16.928], [7.058, 6.19, 19.769], [9.509, 2.419, 22.12], [8.247, 5.888, 18.059], [3.726, 2.277, 18.19], [5.541, 7.643, 20.247], [9.18, 7.671, 23.932], [6.787, 5.918, 21.928], [6.75, 2.21, 15.902], [5.194, 3.694, 20.17], [6.784, 9.421, 21.922], [1.741, 5.966, 19.864], [0.176, 0.374, 20.08], [8.01, 7.904, 19.772], [7.917, 4.17, 19.906], [6.788, 2.428, 21.926], [0.45, 4.68, 15.782], [10.033, 0.674, 18.206], [1.536, 5.915, 21.928], [2.786, 2.415, 23.514], [6.74, 7.672, 23.881], [4.283, 7.74, 18.572], [5.734, 6.066, 18.141], [8.035, 9.418, 23.506], [4.256, 9.414, 22.12], [0.122, 0.669, 22.406], [8.036, 2.417, 23.51], [4.156, 0.257, 16.546], [8.036, 5.918, 23.513], [2.784, 5.913, 23.515], [0.121, 7.668, 22.407], [3.929, 7.665, 23.938], [7.247, 6.913, 16.574], [3.934, 4.164, 23.94], [8.059, 0.71, 19.248], [5.37, 7.666, 22.41], [0.607, 5.761, 18.154], [4.258, 5.916, 22.127], [6.98, 9.582, 19.836], [1.487, 7.665, 23.883], [0.125, 4.169, 22.41], [2.726, 4.213, 19.658], [1.491, 9.207, 19.777], [9.18, 0.666, 23.931], [9.507, 9.419, 22.114], [3.115, 6.172, 17.968], [3.928, 0.66, 23.933], [1.538, 2.425, 21.927], [5.578, 9.546, 18.402], [0.178, 4.461, 20.324], [8.774, 1.07, 16.334], [10.011, 2.899, 15.555], [5.375, 4.168, 22.414], [1.334, 0.952, 17.41], [3.358, 2.471, 20.186], [2.788, 0.569, 19.728], [4.26, 2.418, 22.126], [1.534, 9.416, 21.924], [9.184, 4.166, 23.934], [5.37, 0.666, 22.408], [0.411, 7.581, 20.346], [9.573, 4.474, 18.712], [1.491, 4.168, 23.888], [5.616, 0.828, 20.359], [9.508, 5.918, 22.124], [3.955, 7.61, 12.443], [5.41, 3.896, 15.776], [2.981, 0.546, 17.855], [2.879, 4.277, 16.455], [4.262, 2.13, 11.924], [6.157, 4.123, 12.84], [5.89, 2.397, 12.525], [9.908, 2.777, 17.773], [0.354, 1.55, 14.426], [10.436, 6.1, 14.153], [10.403, 8.111, 16.594], [9.523, 7.531, 13.147], [5.599, 4.913, 14.298], [6.705, 6.128, 14.868], [4.531, 10.053, 11.733], [10.154, 9.486, 15.562], [4.421, 4.178, 17.669], [6.288, 2.764, 17.849], [8.165, 3.466, 15.482], [8.383, 9.939, 15.635], [4.003, 5.463, 13.91], [6.577, 0.068, 16.024], [2.921, 7.639, 20.087], [1.736, 5.577, 16.744]]}, "structure_after_r2SCAN": {"cell_angstrom": [10.5, 10.5, 29.0], "elements": "O O Si O O Si O Si Si O O O Si O O O O O O O O O O Si O O O O O Si Si O Si Si O O O O Si O O O O Si Si O Si Si Si O O Si Si O Si O O O Si O O O Si O Si O O Si O O O Si O O Hf O O O Hf O Hf O O O O O O Hf O O Hf O O O O O Hf O Hf O Hf O Hf O Hf Hf O Hf Hf Hf O Hf O O Hf O O Hf O Hf O Hf O O O O O O O O Hf Hf O Hf O O O O Hf O Hf O O O O O Ge O O O Ge O O Zr Ge O Ge O O O Zr O O Ge O O O Ge", "tags": "101110010000011110111100011001100101111000100010100000101101001000011010121221211211122112111121122211222212222121212122112212211112111222211212111111111111111111111111", "positions_angstrom": [[8.113, 8.911, 11.465], [4.267, 9.809, 8.668], [0.6, 0.681, 12.946], [9.92, 3.892, 13.568], [0.117, 1.86, 11.912], [1.011, 0.326, 6.621], [6.202, 9.382, 6.748], [9.031, 8.824, 12.802], [4.406, 6.244, 7.09], [1.91, 1.123, 5.52], [3.037, 5.492, 7.48], [6.726, 3.792, 5.06], [10.164, 8.204, 6.508], [1.11, 6.478, 9.87], [8.03, 9.354, 13.983], [2.854, 8.827, 18.088], [8.711, 3.576, 11.236], [7.624, 4.59, 7.478], [3.024, 8.478, 10.146], [6.926, 1.67, 11.183], [2.194, 0.412, 12.818], [10.293, 9.827, 12.605], [8.337, 10.475, 7.738], [10.288, 6.881, 9.05], [7.386, 8.302, 8.787], [1.934, 4.008, 9.23], [6.198, 1.437, 13.999], [5.408, 3.419, 7.342], [9.9, 5.67, 8.044], [4.406, 8.356, 11.145], [3.374, 0.573, 11.724], [10.489, 1.35, 7.326], [3.357, 1.663, 6.046], [1.709, 5.064, 10.425], [8.288, 2.269, 6.407], [0.612, 4.441, 11.41], [3.05, 5.285, 11.303], [0.079, 8.712, 18.126], [7.57, 7.917, 10.318], [9.252, 4.658, 5.556], [2.946, 2.609, 7.327], [0.332, 9.541, 5.895], [2.595, 0.574, 10.279], [2.288, 4.052, 7.656], [7.985, 3.82, 6.088], [8.599, 2.178, 9.042], [7.722, 2.76, 10.278], [4.647, 9.438, 7.127], [2.773, 9.87, 9.22], [0.233, 6.815, 5.873], [1.908, 10.267, 7.845], [6.268, 4.406, 8.331], [8.918, 1.454, 7.645], [4.84, 5.424, 5.724], [5.409, 9.396, 16.698], [10.433, 8.205, 8.122], [1.694, 6.192, 13.353], [6.569, 3.798, 9.766], [7.622, 9.087, 7.402], [8.956, 6.967, 10.083], [4.16, 0.255, 6.274], [5.475, 5.844, 8.298], [10.092, 3.38, 12.022], [4.175, 7.852, 6.88], [10.364, 5.351, 6.512], [8.543, 8.26, 6.349], [1.026, 4.237, 6.655], [3.182, 6.062, 12.739], [5.917, 7.78, 10.724], [4.233, 2.712, 5.13], [9.301, 6.616, 15.835], [5.255, 3.833, 5.745], [5.327, 7.792, 16.427], [6.824, 0.291, 23.832], [6.881, 2.06, 19.671], [6.827, 3.79, 23.842], [1.573, 0.289, 23.833], [1.349, 6.885, 15.942], [2.868, 9.031, 23.464], [7.985, 8.454, 16.948], [7.094, 5.81, 19.716], [9.594, 2.039, 22.073], [8.27, 5.52, 18.009], [3.768, 1.932, 18.156], [5.594, 7.284, 20.204], [9.266, 7.291, 23.885], [6.872, 5.537, 21.881], [6.733, 1.904, 15.847], [5.278, 3.328, 20.163], [6.869, 9.041, 21.875], [1.808, 5.606, 19.822], [0.228, 0.035, 20.044], [8.042, 7.524, 19.726], [7.989, 3.799, 19.867], [6.873, 2.047, 21.879], [0.434, 4.422, 15.766], [10.074, 0.36, 18.171], [1.621, 5.535, 21.881], [2.871, 2.035, 23.466], [6.825, 7.292, 23.834], [4.32, 7.394, 18.538], [5.755, 5.725, 18.101], [8.12, 9.037, 23.459], [4.341, 9.033, 22.073], [0.207, 0.289, 22.359], [8.121, 2.037, 23.463], [4.147, -0.098, 16.498], [8.121, 5.538, 23.466], [2.87, 5.532, 23.468], [0.206, 7.288, 22.36], [4.014, 7.285, 23.891], [7.276, 6.6, 16.557], [4.019, 3.783, 23.893], [8.104, 0.352, 19.206], [5.455, 7.285, 22.363], [0.648, 5.448, 18.13], [4.343, 5.535, 22.08], [7.019, 9.212, 19.767], [1.573, 7.284, 23.836], [0.21, 3.788, 22.363], [2.834, 3.87, 19.609], [1.531, 8.854, 19.734], [9.265, 0.285, 23.884], [9.592, 9.039, 22.067], [3.15, 5.834, 17.909], [4.013, 0.28, 23.886], [1.623, 2.045, 21.88], [5.585, 9.205, 18.355], [0.258, 4.09, 20.275], [8.753, 0.796, 16.326], [9.981, 2.652, 15.515], [5.46, 3.787, 22.367], [1.376, 0.624, 17.409], [3.426, 2.113, 20.153], [2.854, 0.21, 19.704], [4.346, 2.037, 22.079], [1.619, 9.036, 21.877], [9.269, 3.786, 23.887], [5.455, 0.285, 22.361], [0.471, 7.21, 20.303], [9.634, 4.144, 18.679], [1.576, 3.788, 23.841], [5.687, 0.464, 20.315], [9.593, 5.538, 22.077], [3.927, 7.444, 12.394], [5.383, 3.596, 15.722], [3.016, 0.199, 17.835], [2.854, 3.932, 16.425], [4.189, 1.949, 11.979], [6.103, 3.887, 12.813], [5.849, 2.169, 12.486], [9.953, 2.467, 17.731], [0.272, 1.274, 14.404], [10.44, 5.872, 14.121], [10.436, 7.823, 16.579], [9.528, 7.309, 13.111], [5.58, 4.663, 14.28], [6.733, 5.826, 14.852], [4.494, 9.886, 11.728], [10.171, 9.229, 15.596], [4.413, 3.848, 17.618], [6.309, 2.446, 17.802], [8.13, 3.18, 15.437], [8.388, 9.655, 15.658], [4.013, 5.311, 13.915], [6.568, -0.237, 15.996], [2.979, 7.28, 20.054], [1.751, 5.277, 16.7]]}, "run_times": ["melt and quench of 2 cells with the learned potential PET-MAD, 64 runs (168 atoms): 2,061 to 5,232 s each on 4 vCPUs (AMD EPYC, Intel Xeon).", "r²SCAN relaxation, 128 runs (168 atoms): 105 to 713 s each on 16 vCPUs (AMD EPYC, Intel Xeon).", "HSE06 single point, 3 runs (168 atoms): 410 to 518 s each on 16 vCPUs (AMD EPYC)."]}